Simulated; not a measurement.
{"formula": "Ca2PtScO6", "space_group": "P2_1/c", "property": "phonon spectrum", "method": {"name": "harmonic phonons by finite displacements in r²SCAN", "program": "The DFT code for the forces and phonopy 4.13 for the interpolation, with our own scripts for the force constants and sums", "known_error": "In our tests on crystals that r²SCAN makes magnetic metals, the highest optical frequency at Γ, without any longitudinal shift, was typically 4% from the measured one and at worst 19% (12 crystals), but it gave a stable ferromagnet (hcp Co) a large imaginary mode in two programs."}, "notes": ["The force constants are from frozen waves at 8 distinct wavevectors, on a superlattice that is at least 10 Å across.", "The electrons are smeared by 0.15 eV, which weakens any anomaly that comes from the Fermi surface.", "The sums over the modes are given whether or not the crystal survives to each temperature, and leave out anharmonicity, thermal expansion, the electrons' part and the spins' part.", "The k-points can move a metal's low modes far: in our tests a denser mesh raised one by half in one metal, and made a large imaginary one real in another.", "The spectrum is that of this magnetic state, and weak moments that the real metal lacks could hide an instability.", "An instability that the Fermi surface causes between the calculated wavevectors could be missed, as could a weak one to a uniform strain.", "The Debye temperature is that of a Debye spectrum with the same mean frequency, and can lie far from the usual one, which rests on the sound waves.", "The dispersion's lines are in the reciprocal axes of the conventional cell, and run from Γ up to the wave that doubles the primitive cell. A point with * is interpolated, which is least sure for the lowest branches, and can make a real mode imaginary.", "Wavevectors q are in the reciprocal axes of the conventional cell.", "The values leave out spin–orbit coupling.", "The remaining notes are on the crystal's structure and ground state.", "Without a U, r²SCAN can turn an insulating oxide or halide with moments into a metal.", "r²SCAN can give a metal moments that are too large, or that the real one lacks, and can choose the wrong order."], "caution": "Some of these results are doubtful; see the notes after them.", "values": {"has_imaginary_modes": false, "highest_frequency_cm-1": 739, "optical_frequencies_at_gamma_cm-1": [99, 112, 143, 151, 159, 165, 168, 169, 169, 172, 178, 182, 194, 199, 213, 215, 236, 250, 251, 262, 277, 280, 284, 289, 297, 303, 304, 306, 311, 322, 324, 342, 342, 358, 367, 376, 390, 392, 399, 402, 406, 419, 421, 427, 443, 559, 573, 574, 576, 588, 588, 589, 590, 591, 595, 717, 736], "frequencies_at_zone_boundary_cm-1": {"q = (0, 0, 1/2)": [69, 69, 77, 77, 131, 131, 141, 141, 160, 160, 175, 175, 184, 184, 191, 191, 202, 202, 228, 228, 236, 236, 253, 253, 278, 278, 294, 294, 302, 302, 316, 316, 334, 334, 342, 342, 365, 365, 376, 376, 398, 398, 412, 412, 415, 415, 425, 425, 568, 568, 580, 580, 582, 582, 594, 594, 601, 601, 733, 733], "q = (1/2, 1/2, 1/2)": [94, 94, 103, 103, 140, 140, 145, 145, 152, 152, 154, 154, 161, 161, 178, 178, 191, 191, 222, 222, 232, 232, 254, 254, 274, 274, 287, 287, 296, 296, 333, 333, 341, 341, 352, 352, 363, 363, 379, 379, 390, 390, 416, 416, 429, 429, 443, 443, 569, 569, 576, 576, 580, 580, 587, 587, 596, 596, 717, 717], "q = (1/2, 0, 1/2)": [94, 94, 104, 104, 133, 133, 137, 137, 146, 146, 157, 157, 187, 187, 191, 191, 208, 208, 212, 212, 235, 235, 254, 254, 276, 276, 297, 297, 303, 303, 318, 318, 328, 328, 355, 355, 358, 358, 374, 374, 380, 380, 406, 406, 432, 432, 440, 440, 570, 570, 583, 583, 593, 593, 596, 596, 602, 602, 733, 733], "q = (0, 1/2, 0)": [98, 98, 105, 105, 130, 130, 140, 140, 156, 156, 167, 167, 169, 169, 186, 186, 198, 198, 220, 220, 250, 250, 264, 264, 282, 282, 283, 283, 293, 293, 316, 316, 330, 330, 344, 344, 361, 361, 381, 381, 394, 394, 406, 406, 415, 415, 440, 440, 570, 570, 572, 572, 591, 591, 595, 595, 599, 599, 733, 733], "q = (1/2, 0, 0)": [99, 104, 111, 116, 117, 121, 131, 137, 145, 150, 154, 169, 186, 194, 196, 197, 201, 205, 216, 228, 232, 233, 250, 252, 266, 282, 287, 293, 304, 305, 318, 322, 326, 328, 342, 346, 363, 365, 371, 380, 390, 395, 399, 401, 403, 407, 444, 455, 557, 576, 581, 591, 593, 598, 600, 600, 602, 603, 738, 738], "q = (0, 1/2, 1/2)": [106, 106, 110, 110, 121, 121, 133, 133, 152, 152, 156, 156, 196, 196, 197, 197, 203, 203, 230, 230, 231, 231, 257, 257, 280, 280, 285, 285, 293, 293, 311, 311, 335, 335, 347, 347, 362, 362, 382, 382, 386, 386, 398, 398, 413, 413, 443, 443, 567, 567, 579, 579, 596, 596, 597, 597, 600, 600, 739, 739], "q = (1/2, 1/2, 0)": [109, 109, 114, 114, 122, 122, 134, 134, 144, 144, 150, 150, 170, 170, 175, 175, 207, 207, 215, 215, 231, 231, 270, 270, 276, 276, 287, 287, 294, 294, 328, 328, 343, 343, 347, 347, 363, 363, 369, 369, 392, 392, 406, 406, 426, 426, 449, 449, 574, 574, 575, 575, 586, 586, 593, 593, 598, 598, 722, 722]}, "dispersion_cm-1": {"(ζ, 0, 0)": {"ζ = 0": [0, 0, 0, 99, 112, 143, 151, 159, 165, 168, 169, 169, 172, 178, 182, 194, 199, 213, 215, 235, 250, 251, 262, 277, 280, 284, 289, 297, 303, 305, 306, 311, 322, 324, 342, 342, 358, 367, 376, 390, 392, 399, 402, 406, 419, 421, 427, 443, 559, 573, 574, 576, 588, 588, 589, 590, 591, 595, 717, 736], "ζ = 1/4*": [69, 72, 101, 112, 121, 130, 132, 136, 149, 152, 172, 173, 173, 188, 191, 200, 201, 206, 219, 222, 231, 236, 261, 269, 275, 283, 290, 298, 300, 304, 309, 318, 329, 331, 345, 349, 356, 368, 370, 379, 387, 391, 400, 409, 413, 427, 429, 447, 557, 577, 583, 584, 587, 588, 593, 594, 599, 599, 728, 736], "ζ = 1/2": [99, 104, 111, 116, 117, 121, 131, 137, 145, 150, 154, 169, 186, 194, 196, 197, 201, 205, 216, 228, 232, 233, 250, 252, 266, 282, 287, 293, 304, 305, 318, 322, 326, 328, 342, 346, 363, 365, 371, 380, 390, 395, 399, 401, 403, 407, 444, 455, 557, 576, 581, 591, 593, 598, 600, 600, 602, 603, 738, 738]}, "(0, ζ, 0)": {"ζ = 0": [0, 0, 0, 99, 112, 143, 151, 159, 165, 168, 169, 169, 172, 178, 182, 194, 199, 213, 215, 235, 250, 251, 262, 277, 280, 284, 289, 297, 303, 305, 306, 311, 322, 324, 342, 342, 358, 367, 376, 390, 392, 399, 402, 406, 419, 421, 427, 443, 559, 573, 574, 576, 588, 588, 589, 590, 591, 595, 717, 736], "ζ = 1/4*": [55, 56, 96, 111, 118, 132, 144, 145, 151, 163, 164, 167, 172, 178, 183, 196, 201, 207, 213, 237, 238, 250, 263, 276, 278, 286, 286, 292, 300, 301, 307, 318, 322, 327, 342, 346, 361, 365, 378, 386, 388, 401, 401, 405, 414, 421, 434, 443, 563, 572, 575, 576, 583, 588, 593, 595, 596, 597, 724, 736], "ζ = 1/2": [98, 98, 105, 105, 130, 130, 140, 140, 156, 156, 167, 167, 169, 169, 186, 186, 198, 198, 220, 220, 250, 250, 264, 264, 282, 282, 283, 283, 293, 293, 316, 316, 330, 330, 344, 344, 361, 361, 381, 381, 394, 394, 406, 406, 415, 415, 440, 440, 570, 570, 572, 572, 591, 591, 595, 595, 599, 599, 733, 733]}, "(0, 0, ζ)": {"ζ = 0": [0, 0, 0, 99, 112, 143, 151, 159, 165, 168, 169, 169, 172, 178, 182, 194, 199, 213, 215, 235, 250, 251, 262, 277, 280, 284, 289, 297, 303, 305, 306, 311, 322, 324, 342, 342, 358, 367, 376, 390, 392, 399, 402, 406, 419, 421, 427, 443, 559, 573, 574, 576, 588, 588, 589, 590, 591, 595, 717, 736], "ζ = 1/4*": [36, 41, 74, 92, 103, 142, 147, 153, 159, 163, 175, 175, 182, 182, 187, 190, 199, 206, 220, 234, 242, 247, 250, 269, 282, 283, 289, 296, 300, 302, 314, 316, 325, 331, 341, 344, 359, 369, 372, 387, 393, 401, 401, 409, 418, 422, 426, 434, 562, 574, 576, 578, 584, 585, 592, 594, 596, 597, 724, 736], "ζ = 1/2": [69, 69, 77, 77, 131, 131, 141, 141, 160, 160, 175, 175, 184, 184, 191, 191, 202, 202, 228, 228, 236, 236, 253, 253, 278, 278, 294, 294, 302, 302, 316, 316, 334, 334, 342, 342, 365, 365, 376, 376, 398, 398, 412, 412, 415, 415, 425, 425, 568, 568, 580, 580, 582, 582, 594, 594, 601, 601, 733, 733]}}, "density_of_states": {"bin_width_cm-1": 40, "percent_of_modes": [0, 1, 6, 10, 10, 8, 7, 9, 9, 10, 8, 2, 0, 0, 16, 1, 0, 0, 3]}, "mean_frequency_cm-1": 333, "mean_frequency_by_element_cm-1": {"Ca": 198, "Pt": 205, "Sc": 269, "O": 409}, "debye_temperature_of_the_mean_frequency_K": 638, "widest_gap_cm-1": 114, "branch_groups": [{"branches": 48, "range_cm-1": [0, 455], "kinetic_energy_percent": {"O": 51, "Ca": 25, "Sc": 12, "Pt": 12}}, {"branches": 10, "range_cm-1": [556, 603], "kinetic_energy_percent": {"O": 96}}, {"branches": 2, "range_cm-1": [717, 739], "kinetic_energy_percent": {"O": 96}}], "zero_point_energy_meV_per_atom": 61.9, "vibrational_free_energy_meV_per_atom": {"50 K": 62, "100 K": 60, "200 K": 52, "298 K": 35, "600 K": -52, "1000 K": -225}, "vibrational_entropy_J_per_K_mol_atoms": {"50 K": 0.9, "100 K": 4.2, "200 K": 12.5, "298 K": 19.7, "600 K": 35.0, "1000 K": 47.2}, "isochoric_heat_capacity_J_per_K_mol_atoms": {"50 K": 2.4, "100 K": 8.0, "200 K": 15.9, "298 K": 19.8, "600 K": 23.4, "1000 K": 24.4}, "isochoric_specific_heat_at_298_K_J_per_g_K": 0.475, "mean_on_site_force_constant_N_per_m": {"Ca": 105, "Pt": 732, "Sc": 208, "O": 182}, "rms_displacement_along_one_axis_at_298_K_Å": {"Ca": 0.084, "Pt": 0.05, "Sc": 0.064, "O": 0.082}, "rms_displacement_along_one_axis_at_0_K_Å": {"Ca": 0.049, "Pt": 0.025, "Sc": 0.04, "O": 0.057}, "rms_displacement_by_axis_at_298_K_Å": {"Ca": {"a": 0.084, "b": 0.08, "c": 0.087}, "Pt": {"a": 0.051, "b": 0.049, "c": 0.05}, "Sc": {"a": 0.065, "b": 0.064, "c": 0.064}, "O": {"a": 0.081, "b": 0.081, "c": 0.082}}}, "structure": {"cell": {"a": 5.45, "b": 5.619, "c": 9.486, "beta": 124.8}, "sites": [["Ca", "4e", 0.2362, 0.0551, 0.7501], ["Pt", "2a", 0, 0, 0], ["Sc", "2d", 0.5, 0, 0.5], ["O", "4e", 0.1414, 0.2094, 0.4497], ["O", "4e", 0.2432, 0.6979, 0.4502], ["O", "4e", 0.3387, 0.0307, 0.2434]], "relaxed_in": "r²SCAN", "starting_structure": "a calculated one from the Alexandria database"}, "ground_state": {"method": "r²SCAN", "program": "dft", "energy_above_hull_meV_per_atom": 17, "magnetic_order": "ferromagnetic"}, "notes_on_the_results": {"notes": ["The zone's boundary is listed only where a wave doubles the cell. The softest mode there has 48% of its kinetic energy on Pt, 23% on O, 19% on Ca and 10% on Sc, and moves the atoms mostly along a.", "It's calculated as a metal, without LO–TO splitting, so if the real crystal has a gap, the top of each band of modes may be too low.", "The forces are those of its calculated ferromagnetic order at 0 K.", "The remaining notes are on the crystal's structure and ground state.", "The moments vanish in a run with spin–orbit coupling, so the magnetic order that is given may exist only without it."]}, "run_times": {"this_property": ["r²SCAN single point, 145 runs (spin-polarised): from 26 s (20 atoms, 192 k-points) to 2.3 min (40 atoms, 96 k-points) on 16 vCPUs (AMD EPYC), summing to 3.6 h.", "phonopy, phonon spectrum and thermal properties from given force constants (20 atoms): 2 s on 4 vCPUs (AMD EPYC).", "phonopy, phonon density of states from given force constants (20 atoms): 2 s on 4 vCPUs (AMD EPYC).", "phonopy, phonon dispersion from given force constants (20 atoms): 2 s on 4 vCPUs (AMD EPYC).", "Together these used 58 vCPU-hours."]}}